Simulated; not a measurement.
{"formula": "C9H7BrO2", "space_group": "P1", "property": "Bader charges", "method": {"name": "r²SCAN+rVV10, with Bader's analysis of the density", "program": "our DFT code", "known_error": "In our tests on over 100 crystals, our DFT code's and VASP's mean charges of an element differed by 0.01 e in the median, and by about 0.3 e at most, in perchlorates, where our DFT code's match a calculation with all the electrons."}, "notes": ["Sites are numbered by element in the order of the structure's list, and are given only where an element's atoms differ by 0.05 e or more.", "A Bader charge is not an oxidation state: in a salt it's usually smaller, and in an alloy it also counts how the atoms share the space.", "Our own script averages the atoms' charges, and gives any maximum of the density on a bond between two like atoms of a non-metal or metalloid to those atoms.", "The remaining notes are on the crystal's structure and ground state.", "In a crystal of molecules, the gap in r²SCAN+rVV10 was typically 35 to 45% narrower than by G₀W₀ in our tests."], "structure": {"cell": {"a": 6.141, "b": 6.65, "c": 9.282, "alpha": 95.5, "beta": 93.64, "gamma": 91.13}, "sites": [["C", "1a", 0, 0, 0], ["C", "1a", 0.0005, 0.2182, 0.0445], ["C", "1a", 0.0131, 0.8507, 0.0877], ["C", "1a", 0.0443, 0.8785, 0.2499], ["C", "1a", 0.2024, 0.2198, 0.2836], ["C", "1a", 0.227, 0.0271, 0.3066], ["C", "1a", 0.2258, 0.3632, 0.6554], ["C", "1a", 0.2763, 0.566, 0.6066], ["C", "1a", 0.43, 0.262, 0.7172], ["C", "1a", 0.4799, 0.3234, 0.8785], ["C", "1a", 0.4942, 0.5422, 0.922], ["C", "1a", 0.496, 0.6613, 0.6716], ["C", "1a", 0.4964, 0.691, 0.8337], ["C", "1a", 0.6266, 0.3175, 0.6377], ["C", "1a", 0.6582, 0.5097, 0.6143], ["C", "1a", 0.7964, 0.1811, 0.2712], ["C", "1a", 0.8434, 0.9755, 0.3173], ["C", "1a", 0.9925, 0.2789, 0.2065], ["H", "1a", 0.0036, 0.6952, 0.0391], ["H", "1a", 0.0674, 0.7336, 0.2926], ["H", "1a", 0.1022, 0.3806, 0.7354], ["H", "1a", 0.1532, 0.2675, 0.5619], ["H", "1a", 0.3268, 0.3355, 0.3167], ["H", "1a", 0.3674, 0.9714, 0.3661], ["H", "1a", 0.4016, 0.0991, 0.7075], ["H", "1a", 0.4993, 0.8468, 0.8817], ["H", "1a", 0.5195, 0.8058, 0.6282], ["H", "1a", 0.6536, 0.1675, 0.1935], ["H", "1a", 0.7365, 0.199, 0.6046], ["H", "1a", 0.7501, 0.2773, 0.3657], ["H", "1a", 0.7893, 0.5649, 0.5542], ["H", "1a", 0.9763, 0.4422, 0.2171], ["O", "1a", 0.0054, 0.3459, 0.9587], ["O", "1a", 0.1628, 0.6473, 0.519], ["O", "1a", 0.5044, 0.1967, 0.9644], ["O", "1a", 0.7414, 0.8935, 0.4038], ["Br", "1a", 0.5158, 0.616, 0.1264], ["Br", "1a", 0.9824, 0.9273, 0.7954]], "relaxed_in": "r²SCAN+rVV10", "starting_structure": "a measured one from the Crystallography Open Database"}, "values": {"mean_charges_e": {"C": 0.2, "H": 0.09, "O": -1.2, "Br": -0.07}, "charges_of_unlike_sites_e": {"C1": -0.12, "C2": 1.06, "C3": 0.01, "C4": 0.0, "C5": -0.06, "C6": -0.07, "C7": -0.05, "C8": 1.04, "C9": 0.01, "C10": 1.06, "C11": -0.12, "C12": 0.0, "C13": 0.01, "C14": -0.07, "C15": -0.08, "C16": -0.05, "C17": 1.05, "C18": 0.01, "H1": 0.14, "H2": 0.09, "H3": 0.12, "H4": 0.06, "H5": 0.07, "H6": 0.11, "H7": 0.05, "H8": 0.14, "H9": 0.07, "H10": 0.12, "H11": 0.08, "H12": 0.06, "H13": 0.12, "H14": 0.05}, "mean_basin_volumes_Å3": {"C": 8.7, "H": 5.8, "O": 17.8, "Br": 32.8}}, "ground_state": {"method": "r²SCAN+rVV10", "program": "our DFT code", "energy_above_hull_meV_per_atom": 306, "magnetic_order": "none"}, "run_times": {"this_property": ["Our DFT code, r²SCAN+rVV10 single point with Bader charges (38 atoms, 108 k-points): 19 s on 16 vCPUs (AMD EPYC)."]}}